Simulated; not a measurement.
{"formula": "Co2MnGe", "space_group": "Fm-3m", "property": "core-level shift in X-ray photoemission", "of": {"line": "Co 2p", "reference": "CoTe₂, in space group 164"}, "method": {"name": "r²SCAN without spin–orbit coupling, with a core electron lifted to the Fermi level on one atom in a supercell of 32 atoms, and the valence electrons relaxed (ΔSCF). Our own script subtracts the reference crystal's result", "program": "VASP 6.6.1", "known_error": "Our only tests on magnets were ten lines of Fe, Co, Ni, NiO, Co₃Sn₂S₂, CuBi₂O₄ and VN (to which r²SCAN gives moments), of which divalent Cu's lay 1.5 eV below the measured one, and the others from 0.7 below to 0.4 above, while in ionic oxides without moments most lines were about 1 eV too high."}, "notes": ["A positive shift is a higher binding energy than the reference's. The initial-state part is from the level's depth in the ground state, and the screening part is positive where the hole is screened less well than in the reference. Satellites, vibrations and surfaces are left out.", "The level's depth is from the crystal's own cell, and the screening part from two runs of the supercell with the same settings, with the hole and without. There the hole's atom is a species of its own, and the others may have softer PAW files.", "The reference was calculated at its structure as relaxed in r²SCAN+rVV10.", "The remaining notes are on the crystal's structure and ground state.", "r²SCAN can give a metal moments that are too large, or that the real one lacks, and can choose the wrong order."], "caution": "Some of these results are doubtful; see the notes after them.", "values": {"binding_energy_from_the_fermi_level_eV": 778.15, "binding_energy_shift_eV": 0.09, "initial_state_part_eV": 0.13, "screening_part_eV": -0.05, "counted_from": "the Fermi level", "reference_counted_from": "the Fermi level"}, "structure": {"cell": {"a": 5.685}, "sites": [["Co", "8c", 0.25, 0.25, 0.25], ["Mn", "4a", 0, 0, 0], ["Ge", "4b", 0.5, 0.5, 0.5]], "relaxed_in": "r²SCAN", "starting_structure": "a calculated one from the Materials Project"}, "ground_state": {"method": "r²SCAN", "program": "our DFT code", "energy_above_hull_meV_per_atom": 0, "magnetic_order": "ferromagnetic"}, "notes_on_the_results": {"notes": ["The spins were started in the crystal's ferromagnetic order. The reference, CoTe₂, is calculated with no moments allowed, so any shift includes what the moments themselves do. The calculated moment on Co, if it is real, would split the line into a multiplet. That is left out, since the level is averaged over both spins, so a spectrum's tallest peak may lie elsewhere. The hole changes its atom's valence moment from 1.0 to 0.5 μB. A real line then has satellites, and this is the energy of its best screened part."]}, "run_times": {"this_property": ["VASP, r²SCAN ground state with its core levels, 2 runs: 1.9 min (3 atoms, 3,600 k-points) and 2.3 min (4 atoms, 17×17×17 k-mesh, spin-polarised) on 16 vCPUs (AMD EPYC).", "VASP, r²SCAN ΔSCF core-level binding energy from a ground state and a core-hole run, 2 runs: 8.7 min (32 atoms, 4×4×4 k-mesh, spin-polarised) and 18 min (54 atoms, 25 k-points) on 16 vCPUs.", "Together these used 8.3 vCPU-hours.", "Its runs, timed or not, include those on its reference."]}}